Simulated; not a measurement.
{"formula": "Mn5Fe", "space_group": "C2/m", "property": "relaxed structure and formation energy", "method": {"name": "r²SCAN", "program": "dft", "known_error": "On magnetic metals in our tests, it missed measured formation enthalpies by 0.08 eV per atom and volumes by 2% on average. Its competing phases and elements may have used one too. Put on one zero, their energies agreed within 0.13 meV per atom in nine of ten, but about one magnetic run in fifty ended in another state."}, "notes": ["A learned potential took the relaxation's first steps, and DFT finished it. No distortion of lower symmetry was looked for, except any that an order of spins or orbitals brings, so the crystal may be unstable against one.", "The hull is built from a list of measured and predicted phases of these elements, in the same method. Most of those were relaxed by a learned potential and then loosely by DFT, which in a few left the potential's cell as it was.", "In our tests the cohesive energies of 22 transition metals missed by 0.4 eV per atom on average, and a compound carries its elements' errors in proportion.", "The states at the Fermi level are averaged over about 0.1 eV.", "A label such as Mn1 counts that element's sites, in the structure's order.", "The formation energy is relative to antiferromagnetic δ-Mn (lower in r²SCAN than its usual form) and ferromagnetic bcc Fe.", "r²SCAN puts the magnetic metals Cr, Fe and Co too low in energy beside many of their compounds, so one that has been made can seem unstable, most of all where that element is among its competing phases. In our tests, the formation energies of CoSb, Co₂P, Zr₂Co, HfCo₂, FeGe, FeSi and Cr₃Si lay about 0.1 to 0.2 eV per atom above measured ones, but those of Pt's alloys with Cr or Fe (CrPt₃, FePt, FePt₃ and Fe₃Pt) lay about as far below.", "r²SCAN can give a metal moments that are too large, or that the real one lacks, and can choose the wrong order.", "r²SCAN's large moments on Mn made several metals' volumes over 5% too large in our tests."], "caution": "Some of these results are doubtful; see the notes after them.", "structure": {"cell": {"a": 9.152, "b": 3.191, "c": 5.805, "beta": 108.25}, "sites": [["Mn", "2a", 0, 0, 0], ["Mn", "4i", 0.3353, 0, 0.659], ["Mn", "4i", 0.338, 0, 0.178], ["Fe", "2c", 0, 0, 0.5]], "relaxed_in": "r²SCAN", "before_relaxation": {"source": "a calculated one from the Alexandria database", "space_group": "Cm", "cell": {"a": 9.065, "b": 2.478, "c": 5.871, "beta": 104.51}, "sites": [["Mn", "2a", 0, 0, 0], ["Mn", "2a", 0.0561, 0, 0.6137], ["Mn", "2a", 0.3302, 0, 0.6692], ["Mn", "2a", 0.3869, 0, 0.279], ["Mn", "2a", 0.6664, 0, 0.3326], ["Fe", "2a", 0.7214, 0, 0.9447]]}}, "values": {"formation_energy_eV_per_atom": 0.024, "energy_above_hull_meV_per_atom": 24, "cohesive_energy_eV_per_atom": 3.44, "band_gap_eV": 0.0, "states_at_fermi_level_per_eV_per_atom": 0.65, "unenhanced_sommerfeld_coefficient_mJ_per_K2_per_mol_of_atoms": 1.53, "density_g_per_cm3": 6.82, "volume_Å3_per_atom": 13.42, "magnetic_order": "antiferromagnetic", "kind_of_order_is_decided_in_this_method": true, "net_moment_μB_per_formula_unit": 0.0, "dimensions_of_bonding": 3, "is_polar": false, "nearest_neighbours_Å": {"Mn–Fe": 2.55, "Mn–Mn": 2.57}, "neighbours": {"Mn1": "10 Mn (4 at 2.60, 4 at 2.62 and 2 at 2.94 Å) and 2 Fe at 2.90 Å", "Mn2": "3 Fe (2 at 2.56 and 1 at 2.91 Å) and 9 Mn at 2.57 to 3.01 Å", "Mn3": "2 Fe at 2.55 Å and 10 Mn at 2.60 to 3.01 Å", "Fe": "12 Mn (8 at 2.55 to 2.56 and 4 at 2.90 to 2.91 Å)"}, "shortest_distances_of_other_pairs_Å": {"Fe–Fe": 3.19}, "lowest_mixture_of_other_formulas": [{"formula": "Mn", "share_of_atoms": 0.833}, {"formula": "Fe", "share_of_atoms": 0.167}], "energy_above_that_mixture_meV_per_atom": 24}, "notes_on_the_results": {"notes": ["The crystal's relaxation moved far from the starting structure.", "The crystal's relaxation began in space group Cm with 6 atoms in the primitive cell, and ended within 0.03 Å of the higher symmetry of space group C2/m.", "Another structure of this formula, one from Alexandria in space group Cmmm, lies 12 meV per atom above the crystal."]}, "run_times": {"relaxation_and_ground_state": ["The learned potential PET-OMat, first guess at the structure, which DFT may not use (6 atoms): 13 s on 4 vCPUs (AMD EPYC).", "r²SCAN single point, 2 runs (6 atoms, spin-polarised): 3.4 min (600 k-points, light settings) and 4.1 min (144 k-points) on 4 vCPUs (AMD EPYC).", "r²SCAN single point, 3 runs (6 atoms, 768 k-points, spin-polarised, light settings): 2.3 to 3.6 min each on 16 vCPUs (AMD EPYC), summing to 8.3 min.", "r²SCAN relaxation, 11 runs (spin-polarised): from 16 s (6 atoms, 525 k-points, 2 steps) to 3.9 min (12 atoms, 270 k-points, 13 steps) on 16 vCPUs (AMD EPYC), summing to 12 min.", "r²SCAN single point, 24 runs (6 atoms, spin-polarised, light settings): from 28 s to 57 s (both of those: 600 k-points) on 4 vCPUs (AMD EPYC), summing to 15 min.", "r²SCAN single point, 29 runs (spin-polarised): from 12 s (6 atoms, 720 k-points, light settings) to 29 s (12 atoms, 392 k-points, light settings) on 16 vCPUs (AMD EPYC), summing to 9.2 min.", "r²SCAN single point, with its SCF unconverged, 3 runs (6 atoms, 768 k-points, spin-polarised, light settings): 7.0 to 11 min each on 4 vCPUs (AMD EPYC), summing to 30 min.", "r²SCAN single point with band energies (12 atoms, 540 k-points, bands at 374 k-points, spin-polarised): 40 s on 16 vCPUs (AMD EPYC).", "Together these used 12 vCPU-hours."]}}